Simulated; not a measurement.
{"property": "migration barrier of a dopant or an impurity", "host": "HfZrO4", "host_structure": "ordered ferroelectric", "guest": "K", "defect": "interstitial K", "charge": 1, "unpaired_electrons": 0, "choice_of_charge": "Only this charge was tried. It needn't be the stable one at a given Fermi level.", "definition": "The highest point of the lowest path that was found on which the guest can travel without end in at least one direction, counted from the defect's lowest form (a form is a relaxed local minimum), at a fixed charge and spin. As for diffusion in equilibrium, the path needn't pass through that form, though a guest that starts there has to get out of it first. The guest may take a host atom's site while that atom stays beside it (within 3.3 Å for the lowest form, unless the path has a lower one, and about 4.7 Å on the way, or 0.3 Å more in the larger cell). It leaves out the energy to form the defect, and any trapping at others.", "method": "Plane-wave PAW DFT in our DFT code, on the host's r²SCAN lattice, with the supercell fixed and all atoms free. Forms were relaxed from many starts and joined by climbing-image elastic bands, in r²SCAN at 420 eV, in 96 sites with one mean-value k-point. The search then went on from its low forms and hops in 240 sites with the Γ point. In all it took 218 relaxations and 148 bands in r²SCAN. r²SCAN's barrier is from single points on the deciding structures, at 520 eV with one mean-value k-point. HSE06's adds to each of those the change from r²SCAN to HSE06 in the 96-site cell, where both relaxed the forms and the bands. HSE06 had no search of its own. The barrier has no spin polarisation. Single points at 420 eV, with the searches' k-points, then tested the lowest form and the highest saddle against r²SCAN's triplet and, if that lay under 2.5 eV above, against a start with opposite spins. Warnings about magnetism can come from those. A charged cell has a uniform background, and no correction, which would nearly cancel in a barrier. There is no zero-point, thermal, spin–orbit or added dispersion term.", "known_errors": "Against measured barriers of interstitials, r²SCAN missed 13 in covalent semiconductors, mostly silicon, by 0.11 eV on average (at worst 0.75 too low); 5 of H, Li and He in TiO₂, SnO₂ and In₂O₃ by 0.42 eV on average (at worst 1.15 too low); and 10 loosely measured ones, most in nitrides, by 0.43 eV on average (at worst 1.15 too low). HSE06 did about as well. None was of a halogen or in HfO₂, ZrO₂ or Al₂O₃, and a measured barrier can include trapping or be along a harder direction. The search can miss a lower form or path. A second one, with other random starts and twice the effort, moved 3 of 97 barriers by over 0.1 eV. VASP, on the same structures, came within 0.02 eV of 18 r²SCAN barriers of closed-shell defects in hosts with a gap, on average, and 0.11 at worst.", "migration_barrier_eV": {"r2SCAN": 1.6, "HSE06": 1.58}, "r2SCAN_barrier_is_for_travel": "along [0 0 1]", "directions": {"about": "These are r²SCAN's as relaxed, and those by extent count from form A. Directions and planes are in the conventional cell, and stand for their equivalents, which together may span more dimensions than one path does. All but the lowest had a lighter search, and so are upper bounds.", "r2SCAN_barriers_by_extent_of_travel_eV": {"along [0 0 1]": 1.6, "within the (0 1 0) plane": 1.69, "in all three dimensions": 2.42}}, "path": {"about": "Structures and energies here are r²SCAN's as relaxed, before the final single points, and energies count from form A. A letter stands for all of a form's copies by symmetry, and a hop may be taken either way. Up to five of the lowest forms are listed, with those on the path. Other atoms than those named may lie well off their sites.", "forms": {"A": {"r2SCAN_energy_eV": 0.0, "is": "K between the sites. Nearest to the guest are 4 O at 2.28 to 2.37 Å, 1 Hf at 2.52 Å, 4 O at 2.65 to 2.78 Å and 2 Zr at 2.66 to 2.67 Å."}, "B": {"r2SCAN_energy_eV": 0.08, "is": "K between the sites. Nearest to the guest are 8 O at 2.26 to 2.66 Å, 1 Zr at 2.70 Å and at least 3 Hf at 2.74 to 2.77 Å."}, "C": {"r2SCAN_energy_eV": 0.1, "is": "K between the sites. Nearest to the guest are 8 O at 2.22 to 2.60 Å, 1 Zr at 2.60 Å and 1 Hf at 2.70 Å."}, "D": {"r2SCAN_energy_eV": 0.1, "is": "K between the sites. Nearest to the guest are 4 O at 2.28 to 2.39 Å, 1 Zr at 2.50 Å, 4 O at 2.64 to 2.76 Å and 2 Hf at 2.66 to 2.68 Å."}, "E": {"r2SCAN_energy_eV": 0.12, "is": "K between the sites. Nearest to the guest are 8 O at 2.22 to 2.65 Å, 1 Hf at 2.60 Å and 1 Zr at 2.68 Å."}}, "hops": [{"hop": 1, "between": ["B", "D"], "largest_moves": "O by 1.0 Å and K by 0.8 Å", "r2SCAN_energies_along_it_eV": [0.08, 0.1, 0.2, 0.15, 0.1]}, {"hop": 2, "between": ["C", "D"], "largest_moves": "K by 2.8 Å and O by 1.2 Å", "r2SCAN_energies_along_it_eV": [0.1, 0.08, 0.33, 0.44, 0.92, 1.31, 1.6, 1.0, 0.59, 0.24, 0.1], "is_the_highest": true}, {"hop": 3, "between": ["C", "B"], "largest_moves": "Zr by 0.4 Å", "r2SCAN_energies_along_it_eV": [0.1, 0.11, 0.12, 0.1, 0.08]}], "a_sequence_of_hops_that_repeats": [1, 2, 3], "at_the_highest_saddle": "Nearest to the guest are 6 O at 2.27 to 2.66 Å, 2 Hf at 2.47 to 2.67 Å and 1 Zr at 2.81 Å.", "r2SCAN_top_of_the_lowest_path_found_that_passes_through_A_as_relaxed_eV": 1.67}, "r2SCAN_as_relaxed_by_sites_in_the_supercell_eV": {"96": 1.59, "240": 1.6, "96, for the larger cell's form and saddle": 1.59}, "structures": {"about": "The cells are the host's r²SCAN ones. The atoms are those within 4.5 Å of the guest, in Å from it, as r²SCAN relaxed them. The saddle needn't lie beside the lowest form.", "space_group": "Pc (7)", "conventional_cell_ang": [[5.079, 0.0, 0.0], [0.0, 5.051, 0.0], [-0.016, 0.0, 5.266]], "supercell_ang": [[10.173, -10.103, -5.266], [-10.173, -10.103, 5.266], [-5.046, -10.103, -10.531]], "lowest_form": ["K 0.00 0.00 0.00", "O 0.21 -1.97 -1.13", "O -1.77 0.55 1.40", "O 2.02 1.24 0.05", "O -1.64 1.11 -1.31", "Hf 2.20 -0.54 1.09", "O 0.52 -1.94 1.72", "Zr -0.98 -0.71 -2.37", "Zr -1.17 2.34 0.54", "O 0.94 0.43 2.46", "O -2.15 -1.57 -0.60", "O 0.94 0.37 -2.59", "Zr -0.81 -3.05 0.42", "Zr -0.87 -0.62 3.10", "Hf 1.79 2.07 -1.88", "O 2.87 -1.60 -0.53", "O 0.34 3.23 -0.77", "O -2.11 -1.95 2.02", "O 0.29 3.04 1.83", "Hf -3.45 -0.62 0.78", "Hf 1.69 -3.05 -1.90", "O 0.36 -1.94 -3.60", "O 0.97 -4.07 -0.13", "O 3.98 0.27 1.41", "O -2.26 3.55 -0.62", "O -4.14 1.08 -0.10", "O 3.10 -1.97 2.22", "O 3.83 1.22 -1.55", "Hf 1.60 2.11 3.43", "O -1.63 0.34 -4.02", "O -1.64 1.07 3.94", "O -2.27 3.16 2.08", "Hf -3.46 2.05 -1.87", "O -2.20 -2.08 -3.30"], "highest_saddle": ["K 0.00 0.00 0.00", "O 2.19 -0.06 -0.61", "O -2.13 0.55 0.64", "O 0.97 0.78 1.96", "O 0.29 -2.41 -0.24", "Hf -1.07 -1.46 -1.69", "O -1.46 0.48 -2.03", "O 0.50 2.61 0.04", "Hf -0.94 1.97 1.54", "Zr 2.32 -0.70 1.43", "Zr 2.01 1.74 -1.60", "O -2.21 -2.24 -0.24", "O 0.54 -1.93 2.62", "O 1.09 0.65 -3.20", "O 0.47 -2.01 -2.77", "O -2.04 2.88 -0.16", "O -1.50 0.79 3.20", "Hf -0.73 -3.29 1.39", "O -2.01 -1.90 2.38", "Zr -3.46 -0.93 1.09", "O 2.99 -2.39 0.03", "Zr -3.25 1.61 -1.37", "Zr 1.75 -3.31 -1.50", "O 0.54 3.06 -2.60", "O 3.14 2.68 -0.12", "O 0.44 3.17 2.69", "Hf -0.78 -0.96 4.01", "Hf -0.73 1.66 -3.82", "O -4.21 -0.02 -0.69", "O 4.23 -0.12 0.76", "Hf -0.73 4.07 -1.23", "O -2.20 -2.22 -3.05", "Zr 1.67 1.74 3.73", "O -1.98 2.94 -2.76", "Hf 4.23 -0.95 -1.17"]}, "warnings_in_any_run_including_those_set_aside": {"cutoff_below_recommended": "The cutoff of 420 eV is below the recommended 500 eV.", "changed_orbitals": "An atom's p, d or f electrons moved to other orbitals or atoms between two SCF runs.", "neb_end_point": "The last end point is at least 1.212 eV higher than another geometry on the same side of the energy maximum, so the barrier from this end point is underestimated."}, "run_times": ["a first look at one charge, with several r²SCAN relaxations side by side, in our DFT code (97 atoms): 273 s on 16 vCPUs (AMD EPYC).", "a stretch of the search, which is many r²SCAN relaxations and elastic bands, in our DFT code, 5 runs (97 to 241 atoms): 5,877 to 6,405 s each on 16 vCPUs (AMD EPYC).", "r²SCAN single point, in our DFT code, 2 runs (97 atoms): 26 to 35 s each on 16 vCPUs (AMD EPYC).", "r²SCAN single point, at the higher cutoff and on the finer mesh, in our DFT code, 7 runs (241 atoms): 65 to 117 s each on 16 vCPUs (AMD EPYC).", "relaxations in r²SCAN and then in HSE06, in our DFT code, 3 runs (97 atoms): 119 to 161 s each on 16 vCPUs (AMD EPYC).", "elastic bands in r²SCAN and then in HSE06, with their ends' relaxations, in our DFT code, 4 runs (97 atoms): 813 to 909 s each on 16 vCPUs (AMD EPYC).", "HSE06 single point, in our DFT code (97 atoms): 89 s on 16 vCPUs (AMD EPYC).", "r²SCAN single points that test a closed shell against spin-polarised states, in our DFT code, 3 runs (97 to 241 atoms): 73 to 307 s each on 16 vCPUs (AMD EPYC)."]}